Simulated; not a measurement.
{"formula": "LiLaO2", "space_group": "P2_1/c", "property": "spin–orbit splittings at the band edges", "method": {"name": "r²SCAN with spin–orbit coupling", "program": "dft", "known_error": "In our tests on 11 semiconductors with no atom heavier than tellurium, r²SCAN's split-off energies were typically 5% under the measured ones (in Carrier and Wei, arXiv:cond-mat/0403409), while its gaps are usually too narrow, and its spin splittings have had only one test against measurement (Sakano et al., arXiv:1205.3005)."}, "notes": ["The bands, and so the gap, were made self-consistent with spin–orbit coupling, with no atom moved.", "The crystal has an inversion, which with time reversal keeps every level twofold, so no band's spins are split.", "Coordinates of k are in the reciprocal axes of the conventional cell.", "The remaining notes are on the crystal's structure and ground state.", "The gap in r²SCAN is typically 20 to 30% too narrow, by our tests."], "structure": {"cell": {"a": 5.858, "b": 6.205, "c": 5.891, "beta": 101.9}, "sites": [["Li", "4e", 0.167, 0.1431, 0.1948], ["La", "4e", 0.298, 0.5709, 0.1988], ["O", "4e", 0.0748, 0.6293, 0.7979], ["O", "4e", 0.4072, 0.239, 0.9857]], "relaxed_in": "r²SCAN", "starting_structure": "a calculated one from the Materials Project"}, "values": {"r²SCAN_gap_without_the_coupling_eV": 4.25, "r²SCAN_gap_with_the_coupling_eV": 4.25, "valence_top_at": "Γ", "conduction_bottom_at": "zone-boundary point k = (0.5, 0, 0)", "valence_spin_splitting_meV": 0, "valence_spin_splitting_coefficient_α_eV_Å": 0, "conduction_spin_splitting_meV": 0, "conduction_spin_splitting_coefficient_α_eV_Å": 0}, "ground_state": {"method": "r²SCAN", "program": "dft", "energy_above_hull_meV_per_atom": 10, "magnetic_order": "none"}, "notes_on_the_results": {"notes": ["Without the coupling, neither edge is a threefold level that lies clear of the other bands, so no split-off energy is given."]}, "run_times": {"this_property": ["r²SCAN+SOC single point with band energies (16 atoms, 40 k-points, with a search for the band edges over many further k-points): 13 s on 16 vCPUs (AMD EPYC)."]}}